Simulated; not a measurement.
{"formula": "Sr3LaMg8", "space_group": "R3m", "property": "orbital make-up of the electronic states", "method": {"name": "r²SCAN, with Löwdin's projections of the states", "program": "our DFT code", "known_error": "In our tests on 61 crystals, our DFT code and VASP agreed within 0.05 eV on a centre and 1 point on a share nine times in ten, but another choice of orbitals often changes a share by 10 to 60% of itself, and typically moves a centre by 0.1 eV, or by 0.3 for an early metal's d and 0.7 for a metal's p."}, "notes": ["Our DFT code projects the states on free atoms' orbitals, made orthogonal by Löwdin's method, and our own script averages over energy, so counts and shares are approximate.", "A shell's centre is the mean energy of the middle 80% of its filled states, over all its element's atoms, and its marks are the means around their 10% and 90% points. Its count includes its share of the bonds, so a formally empty shell has one too.", "Energies are from the Fermi level, and states are counted down to −12 eV, or −17 for La 5d. A shell may have gaps between its marks, so its centre is a mean and needn't be a level. Weight in a distant band can pull a mark far out, and the centre too.", "Densities of states are of both spins, and are converged to about 5%, except beside narrow peaks and in dips. Those at the Fermi level are averaged over about 0.1 eV, so beside a steep edge they take in its tail.", "The empty d shell of Sr is projected on for the shares, and not for the counts.", "The d shells of Sr and La are wide enough to take in part of the neighbours' states, so their weight in the filled states and at the Fermi level can be too high.", "The f shell of La is empty in the free atom, so its count is mixed in from other states, and its weight in the filled states and at the Fermi level depends much on the projection."], "caution": "Some of these results are doubtful; see the notes after them.", "values": {"filled_shells": {"La 5d": {"electrons_per_atom": 3.0, "centre_eV": -1.0, "lower_mark_eV": -2.9, "upper_mark_eV": -0.1}, "La 4f": {"electrons_per_atom": 0.1, "centre_eV": -0.53, "lower_mark_eV": -1.9, "upper_mark_eV": -0.1}}, "states_at_the_fermi_level_per_eV_per_atom": 0.77, "mean_states_per_eV_per_atom_in_ranges_from_the_fermi_level": {"−1.5 to 0 eV": 0.6, "−0.3 to 0 eV": 0.88, "0 to 0.3 eV": 0.61, "0 to 1.5 eV": 0.77}, "shares_at_the_fermi_level_percent": {"Sr 4d": 36, "La 5d": 19, "La 4f": 2, "the rest": 44}, "states_at_the_fermi_level_per_eV_per_atom_of_its_element": {"Sr 4d": 1.1, "La 5d": 1.74, "La 4f": 0.15}}, "structure": {"cell": {"a": 6.375, "c": 31.268}, "sites": [["Sr", "3a", 0, 0, 0], ["Sr", "3a", 0, 0, 0.126], ["Sr", "3a", 0, 0, 0.5017], ["La", "3a", 0, 0, 0.6258], ["Mg", "3a", 0, 0, 0.3129], ["Mg", "3a", 0, 0, 0.8131], ["Mg", "9b", 0.167, 0.833, 0.8981], ["Mg", "9b", 0.1681, 0.8319, 0.3955]], "relaxed_in": "r²SCAN", "starting_structure": "a calculated one from the Alexandria database"}, "ground_state": {"method": "r²SCAN", "program": "our DFT code", "energy_above_hull_meV_per_atom": 11, "magnetic_order": "none"}, "notes_on_the_results": {"notes": ["Within 1.5 eV of the Fermi level the density of states, per eV and atom and averaged over about 0.1 eV, is highest (1.78) at the upper end of that range. Within 1.5 eV of the Fermi level it is lowest (0.30) at −1.15 eV.", "The rest of the states lies in shells that aren't named, such as most elements' outer s, or in no orbital, as between the atoms. At the Fermi level it is so large that the named shells are a poor description. Most metals' empty p shells aren't projected on, so their neighbours' counts and shares take in part of that weight."]}, "run_times": {"this_property": ["Our DFT code, r²SCAN single point with density of states, 2 runs (12 atoms, 7×7×7 k-mesh, 12×12×12 k-mesh for the density of states): 68 s to 2.6 min each on 16 vCPUs.", "Of these, the runs added for the analysis of the shells (methods run: r²SCAN) used 42 vCPU-minutes.", "Of these, the runs added for the analysis of the Fermi level (methods run: r²SCAN) used 18 vCPU-minutes.", "A calculation may also rest on runs that weren't added for it."]}}